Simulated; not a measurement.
{"formula": "BaPdIn6", "space_group": "P4/mmm", "property": "Bader charges", "method": {"name": "r²SCAN, with Bader's analysis of the density", "program": "our DFT code", "known_error": "In our tests on over 100 crystals, our DFT code's and VASP's mean charges of an element differed by 0.01 e in the median, and by about 0.3 e at most, in perchlorates, where our DFT code's match a calculation with all the electrons."}, "notes": ["Sites are numbered by element in the order of the structure's list, and are given only where an element's atoms differ by 0.05 e or more.", "A Bader charge is not an oxidation state: in a salt it's usually smaller, and in an alloy it also counts how the atoms share the space.", "Our own script averages the atoms' charges, and gives any maximum of the density on a bond between two like atoms of a non-metal or metalloid to those atoms.", "Electrons between the atoms, as in an electride, count as an atom's unless the density has a maximum there."], "structure": {"cell": {"a": 4.828, "c": 9.125}, "sites": [["Ba", "1a", 0, 0, 0], ["Pd", "1b", 0, 0, 0.5], ["In", "2h", 0.5, 0.5, 0.1533], ["In", "4i", 0, 0.5, 0.3381]], "relaxed_in": "r²SCAN", "starting_structure": "a calculated one from the Open Quantum Materials Database"}, "values": {"mean_charges_e": {"Ba": 1.22, "Pd": -0.86, "In": -0.06}, "charges_of_unlike_sites_e": {"In1": -0.45, "In2": 0.14}, "mean_basin_volumes_Å3": {"Ba": 29.2, "Pd": 22.9, "In": 26.8}}, "ground_state": {"method": "r²SCAN", "program": "our DFT code", "energy_above_hull_meV_per_atom": 12, "magnetic_order": "none"}, "run_times": {"this_property": ["Our DFT code, r²SCAN single point with Bader charges (8 atoms, 400 k-points): 24 s on 4 vCPUs (AMD EPYC)."]}}